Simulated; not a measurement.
{"title": "Diffusion of Os through HfB₂, by Hf vacancies", "series": ["Guests in HfB₂, on the Hf site", "Os in conducting borides, oxides and phosphides, on a metal's site"], "method": "Plane-wave PAW DFT in our DFT code, in a neutral periodic cell of the ideal crystal, of fixed size, at 0 K, with no zero-point energy or spin–orbit coupling. The learned potential PET-OMat-S 1.0 proposed starting structures, and gives none of the values. r²SCAN relaxed them with quicker settings: a 2×2×2 k-mesh, a smearing of 0.2 eV, coarser grids, larger cores for a host's late metals, and plane waves that fade out around 390 eV. r²SCAN's energies are single points at those structures, on a 5×5×5 mesh (interpolated from a coarser one) with that cutoff at 570 eV and a search for lower electronic and magnetic states, and are extrapolated from a smearing of 0.1 eV to none. PBEsol, RPBE and optB86b-vdW gave single points on the coarse mesh, with spin only where r²SCAN has moments and with those structures stretched to each one's own lattice, and take r²SCAN's correction for the mesh.", "search": "The potential found 12 forms and tried 96 paths between them. r²SCAN then made 24 relaxations, screened the saddles that could matter by single points, and made 13 climbing-image elastic bands, from bent starts. No saddle's vibrations were calculated. The search allows one vacancy, within 5.7 Å of the guest, and at most one host atom on a wrong site, so it leaves out clusters of vacancies. This is diffusion through the perfect lattice, while in a real film grain boundaries are often much faster.", "definitions": "The migration barrier is the highest saddle of the lowest path found on which the guest can travel without end, over the defect's lowest form. The pair has to travel as a whole, so the vacancy must also get round the guest, or leave it and come back. A binding energy is positive where the two attract. The activation energies are the highest saddle over the lone guest on its site, with and without the cost of making the vacancy, and hold at low temperature while few guests are paired. But where a vacancy costs less than the binding energy, most guests on these sites are paired in equilibrium, so the one with equilibrium vacancies counts from the pair, and equals the migration barrier. Clusters aren't allowed for. A guest that prefers another sort of site has to pay that difference too. A removed host atom goes to a reservoir at either of two limits. Each is where the host meets that pure element (hexagonal close-packed Hf; α-rhombohedral B) or, if that comes first, where the other element's vacancies cost nothing. Each method has its own limits, which are named as in r²SCAN. These are outer bounds, which ignore antisites, the host's other compounds and any that the guest would form. A relaxation volume is by how much the defect would swell the crystal at a fixed shape (which the bulk modulus also assumes), and directions are on the conventional cell's three axes.", "known_errors": "Against measurements, the main method's activation energies with equilibrium vacancies, taken at a pure element's chemical potential or midway between the two and not at these records' narrower limits, were 51% off on average (2.25 eV, and at worst 101% too high, for Mo in MoSi₂) for 10 cases in TiC, ZrC, NbC, NiAl, MoSi₂, TiSi₂, CoSi₂ and TiN, and 9 were too high. That misses our mark for the values. The other functionals erred alike. The cell's size and the search's limits explain a part. The rest, which wasn't tested, is probably that real samples are off stoichiometry, and diffuse by clusters of defects or along boundaries. So diffusion in a real film may be many decades faster. The barrier wasn't checked apart from the other terms. In tests, a final mesh 1.6 times as dense moved 9 barriers by 0.01 eV on average (0.4% of their size, and 0.03 eV at most), and 21 vacancies' formation energies by 0.03 eV on average (1.4% of their size, and 0.13 eV at most). Cells of twice the size moved 14 barriers by 0.09 eV on average (3.0% of their size, and 0.39 eV at most), and 12 vacancies' formation energies by 0.07 eV on average (2.3% of their size, and 0.29 eV at most). VASP in our DFT code's place moved 7 barriers by 0.01 eV on average (0.3% of their size, and 0.02 eV at most), and 4 vacancies' formation energies by 0.01 eV on average (0.3% of their size, and 0.02 eV at most). The search can miss a lower path or form. Of 53 routes that a test searched again, twice as hard and with other potentials, 4 ended with a saddle or a resting form over 0.1 eV lower, and 2 with one that much higher, by up to 23% of the barrier. Binding energies are less sure in proportion. The denser mesh moved 7 of them by 0.03 eV on average (9% of their size, and 0.06 eV at most), and the larger cells moved 10 by 0.04 eV (10%, and 0.14 eV at most).", "doubts": ["Some of these results are doubtful; see the notes after them."], "host": {"name": "HfB₂", "structure": "AlB₂ type", "space_group": "P6/mmm (191)", "r²SCAN lattice constants, Å": [3.137, 3.137, 3.479], "r²SCAN bulk modulus, GPa": 258, "supercell": "192 sites, at least 12.55 Å from their images", "formation energy, eV per atom": {"r²SCAN": -1.07, "PBEsol": -1.08, "RPBE": -0.98, "optB86b-vdW": -1.04}, "r²SCAN mean Bader charges, e": {"Hf": 1.7, "B": -0.85}, "r²SCAN chemical potentials, in eV from the pure elements'": {"Hf-rich": {"Hf": 0.0, "B": -1.6}, "B-rich": {"Hf": -3.21, "B": 0.0}}}, "values": {"migration barrier, eV": {"r²SCAN": 5.59, "PBEsol": 5.85, "RPBE": 5.36, "optB86b-vdW": 5.59}, "vacancy's formation energy, eV": {"against pure Hf": {"r²SCAN": 4.62, "PBEsol": 5.1, "RPBE": 4.33, "optB86b-vdW": 4.76}, "Hf-rich": {"r²SCAN": 4.62, "PBEsol": 5.1, "RPBE": 4.33, "optB86b-vdW": 4.76}, "B-rich": {"r²SCAN": 1.41, "PBEsol": 1.86, "RPBE": 1.4, "optB86b-vdW": 1.63}}, "activation energy with equilibrium vacancies, eV": {"Hf-rich": {"r²SCAN": 9.36, "PBEsol": 10.07, "RPBE": 8.87, "optB86b-vdW": 9.5}, "B-rich": {"r²SCAN": 6.15, "PBEsol": 6.83, "RPBE": 5.94, "optB86b-vdW": 6.38}}, "binding energy of the lowest pair, eV": {"r²SCAN": 0.85, "PBEsol": 0.88, "RPBE": 0.82, "optB86b-vdW": 0.85}, "activation energy at a fixed concentration of vacancies, eV": {"r²SCAN": 4.73, "PBEsol": 4.97, "RPBE": 4.54, "optB86b-vdW": 4.74}, "r²SCAN binding energy of a pair 5.43 Å apart, partly with the quicker settings, eV": 0.16, "the path's highest hop that moves the guest": {"in which": "the guest moves 2.92 Å", "its top over the lowest pair, eV": {"r²SCAN": 4.31, "PBEsol": 4.86, "RPBE": 4.26, "optB86b-vdW": 4.55}}, "directions": "That barrier is for travel within the (0 0 1) plane or any equivalent. A vacancy that goes further than 5.7 Å from the guest wasn't tried, and might open more directions at that barrier.", "migration barrier in all three dimensions (an upper bound), eV": {"r²SCAN": 8.88, "PBEsol": 9.19, "RPBE": 8.35, "optB86b-vdW": 8.88}, "agreement": "r²SCAN, PBEsol, RPBE and optB86b-vdW put the migration barrier from 5.36 to 5.85 eV, a spread of 9% of r²SCAN's value."}, "rates": {"about": "Each is log₁₀ of a rate in s⁻¹, as ν exp(−E/kT) with that functional's energy. ν is 4 THz, the frequency in a sine-shaped well of the limiting hop's r²SCAN height, length and mass. That leaves out the entropy and the number of equivalent hops, which can add two or more decades, and an error of 0.1 eV is 0.75 decades at 400 °C.", "one pair's passages over the highest saddle": {"100 °C": {"r²SCAN": -62.9, "PBEsol": -66.4, "RPBE": -59.8, "optB86b-vdW": -62.9}, "400 °C": {"r²SCAN": -29.2, "PBEsol": -31.2, "RPBE": -27.6, "optB86b-vdW": -29.3}, "800 °C": {"r²SCAN": -13.6, "PBEsol": -14.9, "RPBE": -12.6, "optB86b-vdW": -13.7}}}, "the lowest form, in r²SCAN": {"form": "The guest is on a site of Hf, 0.11 Å from its centre. Empty site: Hf (3.0 Å from the guest).", "guest's nearest atoms' distances, Å": {"B": [2.41, 2.41, 2.41, 2.41, 2.49, 2.49, 2.49, 2.49, 2.57, 2.57, 2.57, 2.57], "Hf": [3.06, 3.06]}, "guest's Bader charge, e": 0.17, "guest's Bader volume, Å³": 16.1, "guest's moment, μB": 0.0, "relaxation volume, Å³": -8.3, "atoms around the guest (x y z from it, Å)": "B -1.50 -0.83 1.70; B -1.50 -0.83 -1.70; B 0.03 -1.71 -1.70; B 0.03 -1.71 1.70; B -1.49 0.97 1.74; B -1.49 0.97 -1.74; B 1.59 -0.81 -1.74; B 1.59 -0.81 1.74; B 1.61 0.99 -1.75; B 1.61 0.99 1.75; B 0.05 1.89 1.75; B 0.05 1.89 -1.75; Hf -3.06 0.06 0.00; Hf 1.58 -2.62 0.00; Hf 3.18 0.09 0.00; Hf -1.51 2.80 0.00; Hf 1.61 2.79 0.00"}, "the highest saddle, in r²SCAN": {"on a hop in which": "an atom of Hf moves 3.06 Å", "that atom's nearest atoms' distances, Å": {"B": [2.15, 2.15, 2.37, 2.37, 2.62, 2.62, 2.63, 2.64], "Os": [2.6]}, "guest's nearest atoms' distances, Å": {"B": [2.27, 2.27, 2.38, 2.38, 2.39, 2.4, 2.66, 2.66, 2.68, 2.68], "Hf": [2.6, 2.83, 2.85]}, "guest's Bader charge, e": -0.26, "guest's Bader volume, Å³": 15.9, "guest's moment, μB": 0.0, "relaxation volume, Å³": 0.9, "atoms around the guest (x y z from it, Å)": "B -0.02 1.43 -1.76; B -0.02 1.43 1.77; B 1.52 0.50 -1.76; B 1.52 0.50 1.76; B -1.55 0.49 -1.75; B -1.55 0.49 1.76; Hf 0.00 -2.60 0.00; B 1.48 -1.34 -1.75; B 1.48 -1.34 1.76; B -1.52 -1.35 -1.75; B -1.52 -1.35 1.76; Hf 1.57 2.36 0.00; Hf -1.60 2.36 0.00; Hf 3.06 -0.44 0.00; B -0.02 -2.26 -2.12; B -0.02 -2.26 2.13; Hf -3.08 -0.45 0.00"}, "path": {"about": "Energies here are r²SCAN's with the quicker settings, over form A, which is the lowest with the final ones. These hops can be repeated without end, and each round advances the guest by 1.57 Å along [0 1 0] on average.", "forms": {"A": {"energy, eV": 0.0, "form": "The guest is on a site of Hf, 0.11 Å from its centre. Empty site: Hf (3.0 Å from the guest)."}}, "hops": [{"from": "A", "to": "A", "in which": "an atom of Hf moves 3.06 Å", "top, eV": 5.49}, {"from": "A", "to": "A", "in which": "the guest moves 2.92 Å", "top, eV": 4.15}]}, "notes_on_the_results": {"doubts": ["A host atom's hop limits the path, and atoms can take wrong sites well under its top. Cycles with two host atoms on wrong sites weren't tried, so the barrier is an upper bound."]}, "run_times": ["r²SCAN relaxation of the perfect supercell, in our DFT code (192 atoms): 156 s on 16 vCPUs (AMD EPYC).", "r²SCAN single points at the full cutoff, on the fine mesh with a search for lower electronic states, and on the coarse mesh, in our DFT code, 7 runs (191 to 192 atoms): 44 to 69 s each on one H100.", "single points in PBEsol, RPBE, optB86b-vdW, in our DFT code, 4 runs (191 to 192 atoms): 14 to 72 s each on one H100.", "relaxations of a reference crystal or molecule in each functional, in our DFT code, 8 runs (2 to 36 atoms): 12 to 83 s each on 8 vCPUs (AMD EPYC, AMD EPYC 9755).", "a search for forms and paths with the learned potential PET-OMat-S 1.0, which only proposes structures (191 atoms): 2,712 s on 8 vCPUs (AMD EPYC).", "a stretch of the search for the lowest path, which is many r²SCAN relaxations and elastic bands, in our DFT code (191 atoms): 1,534 s on one H100.", "a search for single sites' forms with the learned potential PET-OMat-S 1.0, which only proposes structures, 2 runs (191 to 192 atoms): 90 to 1,089 s each on 4 vCPUs (AMD EPYC, Intel Xeon).", "r²SCAN relaxations of one site, in our DFT code, 2 runs (191 to 192 atoms): 166 to 684 s each on 8 vCPUs (AMD EPYC, AMD EPYC 9755)."]}